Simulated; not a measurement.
{"formula": "K3GdV2O8", "space_group": "P2_1/m", "property": "electric field gradients and quadrupole couplings", "method": {"name": "r²SCAN", "program": "dft", "known_error": "In our tests on 74 crystals, none a known magnet or with a U, 83 quadrupole couplings lay typically 10% from the measured ones, but small ones can be far off, and in four salts with nearly degenerate d orbitals Fe's Mössbauer splittings were mostly 1.6 to 3 times too large."}, "notes": ["The gradients are for atoms at rest. Vzz is the tensor's principal value of largest size. A coupling is the size of eQVzz/h, for the isotope's tabulated quadrupole moment Q (Stone, IAEA, INDC(NDS)-0833, 2021). A site's number counts its element's sites in the structure's order.", "Spin–orbit coupling is left out, which can move the gradients at and beside Gd. In our tests it moved some heavy elements' by next to nothing, and Bi's in Bi₂Se₃ by over half.", "The gradient at Gd is less sure than the known error says: in our tests on three metals, Gd's was 0.4 to 1.6 times the measured one.", "The gradients are those of the magnetic state, whose order, uneven filling of the orbitals or slight distortion can give a site a gradient or an asymmetry that the structure's symmetry forbids. Where it makes a site's atoms differ, the largest is given. An NQR line leaves out the hyperfine field of that order, which would split it.", "The remaining notes are on the crystal's structure and ground state.", "In a wide-gap oxide of Ti, V, Nb, Ta, Mo or W, the gap in r²SCAN is typically 0 to 15% below the measured edge of absorption, by our tests.", "r²SCAN can choose the wrong magnetic order, or give one to a crystal that really has none."], "caution": "Some of these results are doubtful; see the notes after them.", "structure": {"cell": {"a": 7.499, "b": 5.91, "c": 9.796, "beta": 90.73}, "sites": [["K", "2e", -0.0027, 0.25, 0.3085], ["K", "2e", 0.1351, 0.25, 0.9163], ["K", "2e", 0.6886, 0.25, 0.5801], ["Gd", "2e", 0.4917, 0.25, 0.2112], ["V", "2e", 0.2622, 0.25, 0.5898], ["V", "2e", 0.6881, 0.25, 0.9244], ["O", "2e", 0.0391, 0.25, 0.5948], ["O", "2e", 0.3326, 0.25, 0.4237], ["O", "2e", 0.4701, 0.25, -0.0337], ["O", "2e", 0.7952, 0.25, 0.079], ["O", "4f", 0.2602, 0.5123, 0.1685], ["O", "4f", 0.3416, 0.0116, 0.6718]], "relaxed_in": "r²SCAN", "starting_structure": "a guess, made by putting other elements into another crystal's structure, and relaxing or resizing it with learned potentials"}, "values": {"sites": {"K1": {"Vzz_1e21_V_per_m2": -2.22, "asymmetry": 0.59, "isotope": "39K", "quadrupole_coupling_size_MHz": 3.23, "highest_NQR_line_MHz": 1.71}, "K2": {"Vzz_1e21_V_per_m2": -1.65, "asymmetry": 0.02, "isotope": "39K", "quadrupole_coupling_size_MHz": 2.41, "highest_NQR_line_MHz": 1.2}, "K3": {"Vzz_1e21_V_per_m2": -1.32, "asymmetry": 0.96, "isotope": "39K", "quadrupole_coupling_size_MHz": 1.92, "highest_NQR_line_MHz": 1.1}, "Gd": {"Vzz_1e21_V_per_m2": -17.9, "asymmetry": 0.15, "isotope": "155Gd", "quadrupole_coupling_size_MHz": 551, "highest_NQR_line_MHz": 277}, "V1": {"Vzz_1e21_V_per_m2": -0.97, "asymmetry": 0.07, "Vzz_axis": "at 18° to its shortest bond (to O)", "isotope": "51V", "quadrupole_coupling_size_MHz": 1.22, "highest_NQR_line_MHz": 0.262}, "V2": {"Vzz_1e21_V_per_m2": 2.54, "asymmetry": 0.39, "Vzz_axis": "at 34° to its shortest bond (to O)", "isotope": "51V", "quadrupole_coupling_size_MHz": 3.2, "highest_NQR_line_MHz": 0.675}, "O1": {"Vzz_1e21_V_per_m2": 0.55, "asymmetry": 0.28, "isotope": "17O", "quadrupole_coupling_size_MHz": 0.343, "highest_NQR_line_MHz": 0.101}, "O2": {"Vzz_1e21_V_per_m2": 2.2, "asymmetry": 0.72, "isotope": "17O", "quadrupole_coupling_size_MHz": 1.36, "highest_NQR_line_MHz": 0.377}, "O3": {"Vzz_1e21_V_per_m2": 1.12, "asymmetry": 0.11, "isotope": "17O", "quadrupole_coupling_size_MHz": 0.693, "highest_NQR_line_MHz": 0.207}, "O4": {"Vzz_1e21_V_per_m2": -1.16, "asymmetry": 0.93, "isotope": "17O", "quadrupole_coupling_size_MHz": 0.718, "highest_NQR_line_MHz": 0.192}, "O5": {"Vzz_1e21_V_per_m2": -1.62, "asymmetry": 0.74, "isotope": "17O", "quadrupole_coupling_size_MHz": 1.0, "highest_NQR_line_MHz": 0.277}, "O6": {"Vzz_1e21_V_per_m2": 1.88, "asymmetry": 0.61, "isotope": "17O", "quadrupole_coupling_size_MHz": 1.16, "highest_NQR_line_MHz": 0.328}}}, "ground_state": {"method": "r²SCAN", "program": "dft", "energy_above_hull_meV_per_atom": 0, "magnetic_order": "ferromagnetic", "kind_of_order_is_decided_in_this_method": false}, "notes_on_the_results": {"notes": ["By Löwdin's projections, V1's d orbitals hold 3.35 electrons, and dxy + dx²−y² − (dxz + dyz)/2 − dz² is −0.07, with z along the axis of Vzz; V2's d orbitals hold 3.33 electrons, and dxy + dx²−y² − (dxz + dyz)/2 − dz² is +0.02, with z along the axis of Vzz. These counts move charge from anions to cations, so they compare only between sites with like neighbours, and to about 0.03 electron. A positive imbalance makes Vzz more positive, but uneven p orbitals, which aren't counted, often outweigh it.", "Where the asymmetry is near 1, Vzz's sign and axis say little.", "The remaining notes are on the crystal's structure and ground state.", "The crystal's relaxation moved far from the starting structure.", "The magnetic order is undecided, since the lowest states are too close to rank with confidence."]}, "run_times": {"this_property": ["r²SCAN single point with electric field gradients (28 atoms, 90 k-points, spin-polarised): 45 s on 16 vCPUs (Intel Xeon).", "r²SCAN single point (28 atoms, 90 k-points, spin-polarised): 71 s on 16 vCPUs (Intel Xeon).", "Together these used 31 vCPU-minutes."]}}